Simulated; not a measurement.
{"formula": "KCo(HCO2)3", "space_group": "C2/c", "property": "magnetic ground state among collinear orders", "method": {"name": "r²SCAN+U (U = 2.3 eV on Co)", "program": "dft", "known_error": "On oxides and halides with a U in our tests, it told rightly whether a magnet has a net moment or is an antiferromagnet in 158 of 184, missed measured ordered moments by 0.3 μB on average, and gave an order to 10 of 11 that really have none. Its competing phases and elements may have used any of our builds. Put on one zero, their energies agreed within 0.13 meV per atom in nine of ten, but about one magnetic run in fifty ended in another state."}, "notes": ["The moments are spins alone, and a site's is that within a sphere whose radius is about 0.4 of its atom's shortest bond.", "In our tests on oxides, the gap in r²SCAN with a U missed measured ones by 0.5 eV on average, and was about as often too wide as too narrow."], "caution": "Some of these results are doubtful; see the notes after them.", "structure": {"cell": {"a": 10.752, "b": 8.982, "c": 6.819, "beta": 94.53}, "sites": [["K", "4e", 0, 0.1019, 0.25], ["Co", "4c", 0.25, 0.25, 0], ["H", "4e", 0, 0.6206, 0.25], ["H", "8f", 0.1179, 0.4492, 0.4789], ["C", "4e", 0, 0.7434, 0.25], ["C", "8f", 0.1794, 0.4442, 0.3567], ["O", "8f", 0.07, 0.1912, 0.8785], ["O", "8f", 0.1653, 0.3336, 0.2451], ["O", "8f", 0.2452, 0.9503, 0.6585]], "relaxed_in": "r²SCAN+U (U = 2.3 eV on Co)", "starting_structure": "a measured one from the Crystallography Open Database"}, "values": {"magnetic_order": "ferromagnetic", "kind_of_order_is_decided_in_this_method": false, "net_moment_μB_per_formula_unit": 3.0, "magnetisation_T": 0.21, "site_moments_μB": {"Co": 2.65}, "list_of_orders": [{"order": "spins opposed in none of the Co–Co pairs at 5.64 Å, all at 6.13 Å and all at 7.00 Å", "energy_meV_per_magnetic_atom": -0.2}, {"order": "parallel spins", "energy_meV_per_magnetic_atom": 0}, {"order": "spins opposed in half of the Co–Co pairs at 5.64 Å, all at 6.13 Å and half at 7.00 Å", "energy_meV_per_magnetic_atom": 0.1}, {"order": "spins opposed in half of the Co–Co pairs at 5.64 Å, half at 6.13 Å and none at 7.00 Å", "energy_meV_per_magnetic_atom": 0.2}, {"order": "spins opposed in all of the Co–Co pairs at 5.64 Å, all at 6.13 Å and none at 7.00 Å", "energy_meV_per_magnetic_atom": 0.4}]}, "ground_state": {"method": "r²SCAN+U", "program": "dft", "energy_above_hull_meV_per_atom": 117}, "notes_on_the_results": {"notes": ["By their coarse meshes of k-points, the list's energies can be several meV off.", "The lowest orders that were compared lie within 1 meV per magnetic atom of each other, so in this method the crystal would order only below about 10 K, if at all, unless other pairs of spins couple more strongly.", "The lowest calculated mixture of competing phases rests on the fitted energy of Co, with which that metal's compounds are usually off by 0.1 eV for each of its atoms, and seldom by over 0.3. Alloys and other metal-rich compounds of Co are left out in r²SCAN+U, and one of them might lower the mixture.", "The magnetic order is undecided, since the lowest states are too close to rank with confidence. One of them has opposed spins and no net moment, and the values are for another.", "No state is clearly lower than this one, of those found from nine collinear starts. The list's distances and energies, per Co, are from rougher runs with fewer k-points, on the structure relaxed from parallel spins. With the full k-points, and relaxed only where that promised a gain, the best other state lies 0.2 meV per Co lower. That is so slight that parallel spins are shown by convention. The gap depends on the order: in r²SCAN+U and on the same k-points, another state, with opposed spins and no net moment, has a gap that is 0.14 eV wider. The list leaves out further states, from +0.2 up.", "The electrons with a U may settle in several states, and this is the lowest that a search found in this cell."]}}